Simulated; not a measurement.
{"material": "amorphous SiO₂/largely crystalline HfO₂ with an oxide layer of 75% Ac and 25% Ga", "family": "dipole layers between amorphous silica and largely crystalline hafnia", "design": {"dopant": "Ac", "codopant": "Ga", "share": 25}, "added_cations_1e14_per_cm2": {"Ac": 5.44, "Ga": 1.81}, "method": "Learned potentials made this structure. NEP89 quenched the two films, and PET-MAD relaxed them, and then, with every mass set to 25 u, melted the middle of the stack at 5000 K, held it at 3200 K for 4.5 ps, cooled it to 1400 K in 9 ps and then to 100 K, and relaxed it. r²SCAN at 500 eV (PAW, Γ point, dipole correction) then relaxed it for up to 12 steps, towards 0.12 eV/Å. Atoms tagged 0 stayed where the potentials put them, and those tagged 2 moved as one body. The undoped stacks' and crystalline oxides' values were calculated beforehand in the DFT code, with the same PAW files. A threshold shift is the vacuum step of a blank, which is the same stack with a layer of HfO₂, less this stack's.", "check_against_measurements": "This method missed its check: for six elements, differences between mean shifts were 0.32 V off, where 0.25 was allowed and predicting no change gives 0.44. That supports a large change's direction, and not its size. The other quantities are unchecked. No measured shift was compared for Ac. No measured shift was compared for Ga.", "limits": "There is no silicon channel, gate metal or fixed charge, and the layer was put at the interface by hand. The potentials have no explicit long-range electrostatics. PET-MAD's energies favour large dipoles more than r²SCAN's do, so it probably exaggerates differences between layers. The slab's free faces can set its gap. The melt's height is fixed by an assumed volume for each oxide, which the added thickness mostly repeats.", "note": "This is one small glass. Its step scatters from glass to glass by 0.6 to 1.2 V, depending on the layer, so only the mean of many is a prediction. A state's shares are as the DFT code divides it among the atoms, and another division would give other shares.", "zero_of_the_shifts": "The blank only adds HfO₂ to HfO₂, which should shift nothing, yet its vacuum step lies 0.26 ± 0.05 V from that of the stack with no layer, for an unknown cause. So the zero of these shifts is unsure by about that much, and those from the blank were mostly more negative than the measured ones.", "threshold_shift_of_all_cells_V": {"mean": -0.491, "standard_error": 0.072, "cells": 126, "mean_from_the_stack_with_no_layer": -0.238}, "r2SCAN": {"vacuum_step_hafnia_less_silica_eV": -0.185, "slab_gap_eV": 4.078, "highest_filled_state_shares": {"O": 0.96, "Si": 0.0, "Hf": 0.04, "Ac": 0.0, "Ga": 0.0}, "lowest_empty_state_shares": {"O": 0.65, "Si": 0.25, "Hf": 0.02, "Ac": 0.03, "Ga": 0.05}, "threshold_shift_V": -1.375, "largest_force_left_eV_per_angstrom": 0.101, "dopants": {"Ac": {"effective_coordination_number": 6.19, "oxygen_bond_angstrom": 2.56, "share_of_its_oxygens_on_Si": 0.63, "share_of_its_oxygens_on_Hf": 0.57}, "Ga": {"effective_coordination_number": 3.86, "oxygen_bond_angstrom": 1.855, "share_of_its_oxygens_on_Si": 0.75, "share_of_its_oxygens_on_Hf": 0.12}}, "Si_O_Si_bridges": 36, "oxygens_on_one_Si": 24, "O_O_bonds": 0}, "structure_from_the_learned_potentials": {"cell_angstrom": [10.5, 10.5, 30.0], "elements": "O O Si O O O O Si Si O O Si O O O Si O O Si Si Si O O Si O O O Si O O Si Si O O O O O Si Si O O O Si Si O O Si O O Si O O O O O O O O O Si O Si Si O O O O Si Si O O Si O Hf O Hf O Hf Hf O O Hf Hf O O O O Hf O O O O O O O Hf O Hf O Hf O Hf O O Hf O O Hf O O O Hf O Hf O O O O O Hf O O O Hf O O O O Hf Hf O Hf Hf Hf O O O Hf O O O O O Hf O O O O Ac O Ga Ga Ac O Ac O Ac O Ac O Ac O O O", "tags": "01110100010100111001001000001100110001001010111011101010000110101111011111221112112122221122211211111212211122222222111112111212122112122221122211111111111111111111", "positions_angstrom": [[2.293, 9.936, 7.379], [8.26, 3.055, 11.892], [1.467, 0.895, 14.404], [3.191, 6.869, 19.032], [10.026, 10.475, 7.584], [0.86, 7.659, 20.044], [7.614, 9.796, 6.276], [3.198, 8.731, 6.785], [0.568, 2.601, 8.852], [4.162, 9.819, 18.61], [9.346, 1.275, 5.487], [5.929, 1.568, 15.428], [1.461, 1.271, 8.86], [9.196, 4.045, 5.619], [1.615, 9.738, 14.624], [6.802, 6.151, 9.91], [0.205, 1.856, 14.359], [6.15, 9.936, 8.431], [1.002, 10.329, 8.279], [1.185, 4.555, 17.541], [3.392, 6.002, 7.661], [3.493, 7.612, 7.938], [7.237, 9.121, 12.618], [0.441, 7.893, 5.984], [5.853, 1.203, 6.469], [0.282, 7.858, 7.626], [1.754, 5.787, 7.728], [6.083, 5.442, 6.926], [7.212, 7.675, 10.345], [7.514, 10.481, 10.398], [0.398, 6.431, 8.436], [9.341, 2.633, 6.408], [7.957, 5.013, 10.101], [3.985, 3.147, 10.837], [2.081, 8.043, 5.713], [0.166, 2.857, 7.31], [4.703, 9.292, 6.303], [3.114, 4.106, 9.951], [6.062, 10.117, 6.815], [10.09, 9.16, 5.403], [5.02, 0.434, 10.794], [6.029, 2.026, 8.93], [5.694, 5.369, 14.234], [9.2, 10.286, 6.179], [1.062, 9.41, 9.717], [1.625, 3.682, 9.496], [0.335, 8.303, 10.683], [9.614, 5.577, 7.841], [6.698, 2.568, 16.46], [4.257, 6.048, 11.759], [9.749, 2.922, 9.754], [6.267, 6.156, 8.37], [2.44, 1.212, 13.146], [4.55, 5.86, 6.46], [9.399, 8.843, 11.081], [10.116, 6.56, 5.473], [7.469, 5.895, 6.153], [5.995, 3.833, 6.93], [8.076, 2.392, 7.388], [6.142, 0.493, 9.646], [4.409, 5.1, 13.143], [9.087, 5.544, 6.264], [9.028, 3.961, 10.814], [3.85, 4.76, 8.631], [0.292, 6.799, 9.969], [5.818, 6.969, 14.106], [2.833, 5.46, 11.019], [7.784, 9.016, 11.12], [6.465, 2.39, 7.412], [10.083, 4.858, 11.685], [1.198, 7.804, 11.967], [5.395, 8.246, 14.965], [6.406, 4.588, 20.905], [7.903, 0.941, 20.508], [4.631, 0.618, 22.587], [8.123, 1.88, 24.166], [10.008, 4.894, 20.888], [1.304, 5.65, 20.284], [4.228, 6.145, 17.525], [6.369, 3.031, 24.595], [10.259, 6.7, 15.622], [0.198, 8.579, 15.791], [9.869, 4.466, 23.064], [9.214, 2.288, 20.232], [4.63, 5.868, 22.582], [9.876, 0.59, 24.54], [1.12, 0.624, 22.583], [4.625, 7.128, 24.163], [2.905, 9.765, 20.896], [8.236, 10.285, 18.88], [9.878, 8.281, 24.593], [8.126, 8.596, 22.78], [4.628, 8.595, 22.775], [1.452, 3.858, 18.979], [2.01, 8.775, 17.025], [4.624, 1.88, 24.166], [4.505, 7.926, 16.332], [4.681, 3.606, 20.278], [4.891, 4.328, 18.421], [4.589, 0.36, 20.432], [6.044, 1.922, 20.163], [1.12, 1.881, 24.165], [4.353, 9.322, 14.299], [1.12, 3.348, 22.774], [1.122, 7.131, 24.16], [6.31, 9.853, 20.84], [9.387, 8.376, 17.367], [8.159, 5.465, 20.397], [6.38, 0.59, 24.538], [4.623, 3.342, 22.771], [2.872, 5.838, 24.525], [9.876, 9.718, 23.067], [8.119, 5.874, 22.583], [2.871, 4.461, 23.061], [8.12, 3.347, 22.776], [1.114, 5.871, 22.58], [8.488, 7.204, 19.457], [6.235, 6.49, 17.79], [2.61, 5.062, 16.867], [9.768, 8.936, 19.423], [2.958, 4.636, 20.939], [2.873, 8.278, 24.591], [3.459, 2.013, 20.186], [3.343, 9.97, 16.068], [8.056, 5.226, 16.025], [6.374, 5.838, 24.539], [6.879, 4.479, 13.695], [6.373, 8.28, 24.597], [9.142, 6.322, 17.32], [6.379, 9.714, 23.069], [8.131, 0.623, 22.585], [2.396, 8.785, 19.159], [6.703, 4.382, 17.232], [6.372, 4.465, 23.066], [8.206, 4.68, 18.544], [9.871, 3.032, 24.593], [2.873, 0.589, 24.534], [8.125, 7.128, 24.167], [2.872, 3.03, 24.591], [0.847, 10.094, 18.911], [9.644, 10.053, 21.015], [1.125, 8.598, 22.769], [9.87, 5.84, 24.535], [2.876, 9.714, 23.066], [2.401, 1.238, 15.785], [7.016, 1.002, 14.323], [0.396, 5.863, 18.2], [1.341, 5.024, 13.604], [9.478, 3.986, 14.247], [9.461, 9.567, 14.716], [1.126, 5.862, 12.027], [7.787, 9.833, 14.205], [5.92, 2.662, 12.189], [5.162, 0.439, 16.346], [2.788, 3.628, 14.8], [0.419, 3.84, 16.347], [6.486, 8.978, 18.011], [6.786, 8.88, 15.5], [0.934, 1.676, 20.269], [4.07, 7.583, 11.953], [3.316, 9.771, 12.036], [5.567, 5.643, 10.882], [5.114, 5.014, 15.729], [4.894, 2.362, 14.444]]}, "structure_after_r2SCAN": {"cell_angstrom": [10.5, 10.5, 30.0], "elements": "O O Si O O O O Si Si O O Si O O O Si O O Si Si Si O O Si O O O Si O O Si Si O O O O O Si Si O O O Si Si O O Si O O Si O O O O O O O O O Si O Si Si O O O O Si Si O O Si O Hf O Hf O Hf Hf O O Hf Hf O O O O Hf O O O O O O O Hf O Hf O Hf O Hf O O Hf O O Hf O O O Hf O Hf O O O O O Hf O O O Hf O O O O Hf Hf O Hf Hf Hf O O O Hf O O O O O Hf O O O O Ac O Ga Ga Ac O Ac O Ac O Ac O Ac O O O", "tags": "01110100010100111001001000001100110001001010111011101010000110101111011111221112112122221122211211111212211122222222111112111212122112122221122211111111111111111111", "positions_angstrom": [[2.293, 9.936, 7.379], [8.274, 3.095, 11.893], [1.592, 1.153, 14.251], [3.142, 7.305, 18.9], [10.026, 10.475, 7.584], [0.796, 8.159, 19.863], [7.614, 9.796, 6.276], [3.198, 8.731, 6.785], [0.568, 2.601, 8.852], [4.112, 10.26, 18.431], [9.346, 1.275, 5.487], [6.008, 1.863, 15.394], [1.461, 1.271, 8.86], [9.196, 4.045, 5.619], [1.72, 9.987, 14.427], [6.808, 6.167, 9.914], [0.357, 2.146, 14.241], [6.15, 9.936, 8.431], [1.002, 10.329, 8.279], [1.121, 5.028, 17.398], [3.392, 6.002, 7.661], [3.493, 7.612, 7.938], [7.278, 9.229, 12.598], [0.441, 7.893, 5.984], [5.853, 1.203, 6.469], [0.282, 7.858, 7.626], [1.754, 5.787, 7.728], [6.083, 5.442, 6.926], [7.215, 7.69, 10.353], [7.542, 10.5, 10.341], [0.398, 6.431, 8.436], [9.341, 2.633, 6.408], [7.96, 5.028, 10.074], [3.949, 3.156, 10.796], [2.081, 8.043, 5.713], [0.166, 2.857, 7.31], [4.703, 9.292, 6.303], [3.088, 4.129, 9.944], [6.062, 10.117, 6.815], [10.09, 9.16, 5.403], [5.037, 0.457, 10.791], [6.029, 2.026, 8.93], [5.686, 5.58, 14.151], [9.2, 10.286, 6.179], [1.064, 9.413, 9.687], [1.608, 3.707, 9.458], [0.322, 8.326, 10.66], [9.614, 5.577, 7.841], [6.768, 2.884, 16.419], [4.242, 6.144, 11.683], [9.741, 2.916, 9.735], [6.267, 6.156, 8.37], [2.584, 1.466, 13.019], [4.55, 5.86, 6.46], [9.396, 8.871, 11.036], [10.116, 6.56, 5.473], [7.469, 5.895, 6.153], [5.995, 3.833, 6.93], [8.076, 2.392, 7.388], [6.143, 0.502, 9.649], [4.372, 5.28, 13.103], [9.087, 5.544, 6.264], [9.032, 3.971, 10.798], [3.85, 4.76, 8.631], [0.284, 6.821, 9.955], [5.821, 7.179, 13.999], [2.822, 5.508, 10.964], [7.785, 9.056, 11.101], [6.465, 2.39, 7.412], [10.115, 4.883, 11.603], [1.193, 7.869, 11.935], [5.468, 8.491, 14.834], [6.342, 5.141, 20.736], [7.864, 1.452, 20.301], [4.574, 1.209, 22.402], [8.066, 2.471, 23.981], [9.946, 5.45, 20.725], [1.256, 6.164, 20.095], [4.191, 6.518, 17.416], [6.312, 3.622, 24.41], [10.189, 7.074, 15.465], [0.24, 8.916, 15.63], [9.812, 5.057, 22.879], [9.144, 2.809, 20.022], [4.574, 6.459, 22.397], [9.819, 1.18, 24.356], [1.063, 1.214, 22.398], [4.568, 7.718, 23.978], [2.847, 10.299, 20.716], [8.193, 10.765, 18.684], [9.822, 8.872, 24.408], [8.07, 9.187, 22.595], [4.571, 9.186, 22.59], [1.425, 4.384, 18.856], [2.029, 9.116, 16.881], [4.567, 2.471, 23.981], [4.529, 8.227, 16.192], [4.625, 4.099, 20.16], [4.841, 4.729, 18.289], [4.539, 0.866, 20.224], [5.993, 2.431, 20.021], [1.064, 2.472, 23.98], [4.46, 9.59, 14.164], [1.063, 3.938, 22.589], [1.066, 7.722, 23.975], [6.258, 10.38, 20.672], [9.416, 8.827, 17.186], [8.1, 5.995, 20.216], [6.323, 1.181, 24.353], [4.566, 3.933, 22.586], [2.816, 6.429, 24.341], [9.819, 10.309, 22.882], [8.062, 6.464, 22.398], [2.815, 5.052, 22.876], [8.064, 3.937, 22.591], [1.058, 6.462, 22.395], [8.412, 7.737, 19.282], [6.221, 6.853, 17.678], [2.537, 5.539, 16.72], [9.733, 9.456, 19.214], [2.913, 5.16, 20.782], [2.816, 8.869, 24.407], [3.41, 2.511, 19.995], [3.444, 10.244, 15.951], [7.992, 5.58, 15.893], [6.317, 6.429, 24.354], [6.86, 4.688, 13.589], [6.316, 8.871, 24.412], [9.04, 6.775, 17.136], [6.322, 10.304, 22.884], [8.074, 1.214, 22.4], [2.355, 9.241, 18.998], [6.693, 4.732, 17.139], [6.315, 5.056, 22.881], [8.206, 5.152, 18.411], [9.814, 3.623, 24.408], [2.816, 1.18, 24.349], [8.068, 7.719, 23.982], [2.815, 3.621, 24.406], [0.83, 10.56, 18.688], [9.61, 10.6, 20.812], [1.069, 9.189, 22.584], [9.813, 6.43, 24.351], [2.82, 10.305, 22.882], [2.475, 1.479, 15.671], [7.084, 1.274, 14.287], [0.302, 6.33, 18.019], [1.282, 5.244, 13.603], [9.438, 4.161, 14.186], [9.552, 9.927, 14.51], [1.112, 5.931, 11.977], [7.835, 10.093, 14.118], [5.884, 2.767, 12.188], [5.276, 0.69, 16.276], [2.766, 3.895, 14.811], [0.402, 4.166, 16.282], [6.46, 9.353, 17.92], [6.867, 9.088, 15.397], [0.899, 2.16, 20.059], [4.073, 7.687, 11.781], [3.206, 9.869, 11.972], [5.555, 5.657, 10.844], [5.105, 5.289, 15.659], [4.939, 2.646, 14.465]]}, "run_times": ["melt and quench of 2 cells with the learned potential PET-MAD, 64 runs (164 atoms): 3,773 to 7,438 s each on 4 vCPUs (AMD EPYC).", "r²SCAN relaxation, 128 runs (164 atoms): 340 to 8,489 s each on 16 vCPUs (AMD EPYC, Intel Xeon).", "HSE06 single point, 4 runs (164 atoms): 819 to 1,460 s each on 16 vCPUs (AMD EPYC)."]}